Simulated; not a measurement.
{"formula": "Hf3TiIn4", "space_group": "Pmna", "property": "Bader charges", "method": {"name": "r²SCAN, with Bader's analysis of the density", "program": "our DFT code", "known_error": "In our tests on over 100 crystals, our DFT code's and VASP's mean charges of an element differed by 0.01 e in the median, and by about 0.3 e at most, in perchlorates, where our DFT code's match a calculation with all the electrons."}, "notes": ["Sites are numbered by element in the order of the structure's list, and are given only where an element's atoms differ by 0.05 e or more.", "A Bader charge is not an oxidation state: in a salt it's usually smaller, and in an alloy it also counts how the atoms share the space.", "Our own script averages the atoms' charges, and gives any maximum of the density on a bond between two like atoms of a non-metal or metalloid to those atoms.", "Electrons between the atoms, as in an electride, count as an atom's unless the density has a maximum there.", "The values leave out spin–orbit coupling.", "The remaining notes are on the crystal's structure and ground state.", "r²SCAN can give a metal moments that are too large, or that the real one lacks, and can choose the wrong order."], "caution": "The crystal's structure or ground state is in some doubt; see the notes after the results.", "structure": {"cell": {"a": 8.763, "b": 6.234, "c": 6.233}, "sites": [["Hf", "2a", 0, 0, 0], ["Hf", "4g", 0.25, 0.2521, 0.25], ["Ti", "2d", 0, 0.5, 0], ["In", "2b", 0.5, 0, 0], ["In", "2c", 0.5, 0.5, 0], ["In", "4g", 0.25, 0.7488, 0.25]], "relaxed_in": "r²SCAN", "starting_structure": "a calculated one from the Alexandria database"}, "values": {"mean_charges_e": {"Hf": 0.68, "Ti": 0.79, "In": -0.71}, "charges_of_unlike_sites_e": {"Hf1": 0.64, "Hf2": 0.7, "In1": -0.54, "In2": -0.54, "In3": -0.88}, "mean_basin_volumes_Å3": {"Hf": 19.5, "Ti": 14.8, "In": 24.2}}, "ground_state": {"method": "r²SCAN", "program": "our DFT code", "energy_above_hull_meV_per_atom": 83, "magnetic_order": "antiferromagnetic"}, "notes_on_the_results": {"notes": ["The remaining notes are on the crystal's structure and ground state.", "Against the structure on which the magnetic orders were first compared, the lowest one's relaxation strains the crystal by up to 1.4%."]}, "run_times": {"this_property": ["Our DFT code, r²SCAN single point with Bader charges (32 atoms, 140 k-points, spin-polarised): 19 min on 16 vCPUs (Intel Xeon)."]}}